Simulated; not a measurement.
{"formula": "Rh7Bi", "space_group": "Fm-3m", "property": "plasma frequency and Fermi velocity", "method": {"name": "r²SCAN", "program": "The DFT code and BoltzTraP2 26.3.1", "known_error": "In our tests on 28 metals, its plasma frequencies missed the measured ones by 13% in the median and were mostly too high, most of all in the magnets Fe and FeSn, at 1.7 and 2.6 times the measured."}, "notes": ["BoltzTraP2 interpolated the bands from 72 irreducible k-points. The sums over the Fermi surface are at 300 K, without spin–orbit coupling. The plasma frequency is Drude's, unscreened. All electrons are taken to have one mean free path λ, which isn't calculated. Correlations that make electrons heavier are left out."], "values": {"plasma_frequency_eV": 5.57, "rms_fermi_velocity_1e5_m_per_s": 4.03, "resistivity_times_mean_free_path_1e-16_ohm_m2": 6.85}, "structure": {"cell": {"a": 7.799}, "sites": [["Rh", "4a", 0, 0, 0], ["Rh", "24d", 0, 0.25, 0.25], ["Bi", "4b", 0.5, 0.5, 0.5]], "relaxed_in": "r²SCAN", "starting_structure": "a calculated one from the Alexandria database"}, "ground_state": {"method": "r²SCAN", "program": "dft", "energy_above_hull_meV_per_atom": 91, "magnetic_order": "none"}, "notes_on_the_results": {"notes": ["On their own k-mesh, these sums have 1.09 states per eV and atom at the Fermi level."]}, "run_times": {"this_property": ["r²SCAN single point with band energies, 2 runs (8 atoms, 7×7×7 k-mesh): 10 s (bands at 35 k-points) and 13 s (bands at 72 k-points) on 4 vCPUs (Intel Xeon).", "r²SCAN single point with band energies (8 atoms, 7×7×7 k-mesh, bands at 320 k-points): 11 s on 16 vCPUs (AMD EPYC).", "BoltzTraP2, band interpolation and Boltzmann transport, 2 runs (8 atoms, 11 bands): 12 s (72 irreducible k-points) and 13 s (35 irreducible k-points) on 4 vCPUs (Intel Xeon).", "Together these used 6.1 vCPU-minutes."]}}